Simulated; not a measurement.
{"property": "adsorption energy", "adsorbate": "RuCp2", "adsorbate_name": "bis(cyclopentadienyl)ruthenium", "adsorbate_formula": "C10H10Ru", "surface": "bare wurtzite ZnO(10-10)", "series": ["Adsorption of compounds of Ru on bare wurtzite ZnO(10-10), changing the ligands", "Adsorption of the compounds MCp2 on bare wurtzite ZnO(10-10), changing the central atom M", "Adsorption of RuCp2 on the bare nonpolar faces of hexagonal semiconductors, changing the compound", "Adsorption of RuCp2 on bare oxides, changing the oxide", "Adsorption of RuCp2 on wurtzite ZnO(10-10), changing how the surface is ended"], "definition": "The energy of the slab with one adsorbate, less those of the relaxed clean slab and the free adsorbate, so that a negative one means binding. It has no zero-point, thermal or spin–orbit term.", "method": "Plane-wave PAW DFT, with a dipole correction and Gaussian smearing of 0.01 eV, extrapolated to none. r²SCAN+rVV10 relaxed the slabs at a cutoff of 570 eV with the Γ point. rev-vdW-DF2, RPBE-D3, HSE06-D3 and ωB97M-V are self-consistent single points on those structures, at 510 eV (570 for ωB97M-V). D3 is the dftd3 library's, with zero damping for RPBE and Becke–Johnson damping for HSE06. The free adsorbate is in a box, at Γ, relaxed from a conformer that the learned potential OrbMol chose. The DFT code's cutoffs are the middle of a smooth edge, and its single points have its search for lower electronic states. The slab's runs have no spin, and that with the adsorbate was tested for a magnetic state.", "slab": "The slab was cut from the bulk crystal, with 4 bilayers, of which the lowest 2 are held. Its back is bare and relaxed. Its cell has 64 Zn and 64 O, and one adsorbate on one side, which is 0.75 per nm².", "search": "The learned potential PET-MAD with D3 and another learned potential proposed poses from 240 starts and 48 further moves. DFT took a few steps in 14 trials, and went on to relax 4. The search was for the whole molecule, and didn't look for its reactions, whose products may lie much lower. A further search with PET-MAD, from 80 more starts, let the molecule's ligands slip on its metal, and DFT's trials include its best whole poses. Starts were put in contact, so a barrier may lie between the gas and a structure here.", "known_errors": "Against 25 measured energies of small molecules on bare MgO, TiO₂ and ZnO, r²SCAN+rVV10 passed our check. It missed them by 0.12 eV on average (20% of their mean), always binding too strongly, and changes between like cases by 0.08 eV (23%). The other methods' errors in the energies were 9% in rev-vdW-DF2, 17% in RPBE-D3, 24% in HSE06-D3 and 19% in ωB97M-V. None of those adsorbates had Ru, so this case counts as unchecked. In 76 adsorptions of molecules on silicon and, less often, its oxide and nitride, mostly weak ones, the mean differences from our values corrected to CCSD(T) were 8% (0.05 eV) for r²SCAN+rVV10, 10% for rev-vdW-DF2, 12% for ωB97M-V, 15% for RPBE-D3 and 17% for HSE06-D3. In 70 random cases, two searches that were at least as thorough as this one differed by over 0.05 eV in five (by up to 1.2 eV, or about 50%), and in a sixth only one of them found a minimum with the molecule whole. So a lower structure is missed in a few per cent or more. In 25 cases, 1.3 to 2 times the area moved the energy by 0.02 eV on average (1%), and 0.19 at most. In 27 cases on nine crystalline faces, a slab half as thick again moved it by 0.01 eV on average (1%) and 0.08 at most, but on rutile TiO₂(110) the thickness moved it by up to 0.3 eV (12%).", "adsorption_energy_eV": {"r²SCAN+rVV10": -1.1, "rev-vdW-DF2": -0.83, "RPBE-D3": -1.26, "HSE06-D3": -1.07, "ωB97M-V": -1.09}, "agreement": "The 5 functionals agree on the sign. They span 0.43 eV, or 39% of r²SCAN+rVV10's value.", "log10_of_the_desorption_rate_per_s": {"about": "Only an estimate, which takes the binding energy for the barrier. Its prefactor of 1e16 per second is assumed, and could be off by two or three powers of ten. Each 0.1 eV of error in the energy is about another, and r²SCAN+rVV10 mostly binds too strongly, so the true rate is probably higher, and may lie outside the range. A reaction may come first.", "150 °C": {"r²SCAN+rVV10": 3, "range_over_the_functionals": [1, 6]}, "300 °C": {"r²SCAN+rVV10": 6, "range_over_the_functionals": [5, 9]}}, "in_r²SCAN+rVV10": {"geometry": {"about": "A bond here is a distance within 0.4 Å of the sum of two covalent radii, or 0.3 Å with H.", "binding": "Its Ru is bonded to 1 Zn of the surface.", "bonds_to_the_surface": {"adsorbate Ru (which had bonds to 10 C) to surface Zn (which had bonds to 3 O)": {"ang": [2.92], "bond_index_ICOBI": [0.17]}}, "height_of_its_lowest_C_over_the_outermost_O_ang": 2.26, "its_most_changed_bonds_free_and_adsorbed_ang": {"Ru–C": [[2.177, 2.218], [2.177, 2.218], [2.177, 2.209], [2.177, 2.209]], "C–C": [[1.429, 1.441], [1.429, 1.441], [1.429, 1.421], [1.429, 1.421]]}, "largest_move_in_the_slab_but_for_H_ang": {"Zn": 0.57}, "shortest_distance_to_its_periodic_images_ang": 6.07}, "parts_of_the_energy_eV": {"straining_the_slab": 0.52, "straining_the_adsorbate": 0.25, "between_its_periodic_images_without_the_slab": 0.0, "joining_the_two_in_those_shapes": -1.87}, "rVV10's_term_within_the_whole_eV": -0.57, "bader_charges_e": {"net_on_the_adsorbate's_atoms": 0.17, "at_its_closest_bonds_before_and_after": {"adsorbate Ru (which had bonds to 10 C)": [0.67, 0.62], "surface Zn (which had bonds to 3 O)": [1.25, 1.21]}}, "dipole_of_the_free_adsorbate_debye": 0.0, "shift_of_the_vacuum_level_on_adsorption_eV": -1.13, "other_relaxed_structures": [{"binding": "Its C is near enough to the surface's Zn for a long or partial bond.", "closest_bonds": ["adsorbate C (which had bonds to 2 C, 1 H and 1 Ru) to surface Zn (which had bonds to 3 O), 2.48 Å"], "energy_from_the_same_zero_eV": -1.07}], "structure": {"about": "In Å, from the slab's nearest atom, with z along the outward normal.", "cell_ang": [[12.903, 0.0, 0.0], [0.0, 10.392, 0.0], [0.0, 0.0, 30.0]], "adsorbate": ["Ru 3.21 -2.44 3.12", "C 1.25 -3.05 2.30", "C 1.28 -1.62 2.44", "C 1.47 -1.33 3.82", "C 1.57 -2.57 4.53", "C 1.43 -3.63 3.58", "H 1.05 -3.63 1.41", "H 1.11 -0.87 1.68", "H 1.54 -0.34 4.25", "H 1.73 -2.68 5.59", "H 1.46 -4.68 3.80", "C 5.17 -3.07 2.29", "C 4.99 -3.65 3.57", "C 4.86 -2.59 4.52", "C 4.97 -1.35 3.82", "C 5.15 -1.63 2.44", "H 5.37 -3.65 1.40", "H 4.95 -4.70 3.78", "H 4.70 -2.70 5.58", "H 4.91 -0.36 4.26", "H 5.33 -0.88 1.68"], "nearest_atoms_of_the_slab": ["O 0.00 0.00 0.00", "O 6.44 0.00 0.00", "O 0.02 -5.18 0.02", "O 6.42 -5.18 0.02", "Zn 4.80 -4.56 -0.83", "Zn 1.64 -4.56 -0.83", "Zn 6.44 -1.82 -0.36", "Zn 0.01 -1.82 -0.36", "O 4.77 -2.60 -0.85", "O 1.68 -2.60 -0.85", "Zn 3.22 -1.92 0.25", "O 3.22 -0.03 0.07", "Zn 1.65 0.56 -0.80", "Zn 4.79 0.56 -0.80", "O 3.22 -5.22 0.04", "Zn -1.61 -4.58 -0.78", "Zn 8.06 -4.58 -0.78", "O -1.62 -2.62 -0.94", "O 8.07 -2.62 -0.94"]}}, "orbital_levels_from_the_vacuum_eV": {"about": "A thin slab's edges differ from a thick crystal's, and may be those of either face. An empty level within 1.2 eV of the vacuum is left out.", "r²SCAN+rVV10": {"clean_slab_over_the_whole_zone": {"highest_filled": -5.9, "lowest_empty": -4.64}, "free_adsorbate": {"highest_filled": -4.82}, "with_the_adsorbate_on_the_mesh": {"highest_filled": -4.78, "lowest_empty": -3.49, "shares_of_those_on_the_adsorbate": [0.0, 0.01]}}, "HSE06": {"clean_slab_over_the_whole_zone": {"highest_filled": -6.7, "lowest_empty": -4.16}, "free_adsorbate": {"highest_filled": -5.63}, "with_the_adsorbate_on_the_mesh": {"highest_filled": -5.65, "lowest_empty": -3.08, "shares_of_those_on_the_adsorbate": [0.0, 0.01]}}}, "runs_below": "They are those on the slab with its adsorbate, and any that ran out of memory. The references' had like inputs, and are left out with their warnings. The first steps were stopped after six on purpose, which the DFT code can call a failure.", "run_times": ["relaxations with a learned potential, and not DFT (149 atoms): 37 s on one shared H100.", "search for poses with the learned potential PET-MAD-S 1.6.0 and D3, 2 runs (149 atoms): 1,577 to 2,011 s each on 16 vCPUs (AMD EPYC).", "r²SCAN+rVV10 first steps from several poses in the DFT code, 4 runs (149 atoms): 536 to 1,121 s each on 8 vCPUs (AMD EPYC, Intel Xeon).", "r²SCAN+rVV10 relaxation, 4 runs (149 atoms): 67 to 726 s each on 8 vCPUs (Intel Xeon).", "r²SCAN+rVV10 single point, 2 runs (149 atoms): 314 to 645 s each on 8 vCPUs (AMD EPYC).", "rev-vdW-DF2 and RPBE single points (149 atoms): 78 s on 8 vCPUs (AMD EPYC).", "HSE06 single point (149 atoms): 20 s on one H200.", "ωB97M-V single point (149 atoms): 30 s on one H200."]}